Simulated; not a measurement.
{"formula": "ZrC", "space_group": "Fm-3m", "property": "the elastic constants, and the bulk, shear and Young's moduli", "method": {"name": "small strains, starting from the crystal as relaxed in r²SCAN+D4", "program": "our DFT code", "run_in": "r²SCAN+D4", "as_run": ["Our DFT code strained the relaxed crystal, in r²SCAN+D4."], "in_general": "The cell is strained slightly along each independent direction, its atoms are relaxed, and the elastic constants are read from the stresses, in the ground state's own method and magnetic order. The moduli are Hill's means for a dense polycrystal at 0 K. They say how a perfect crystal gives at first, and nothing of when it yields or breaks. Our DFT code, VASP or ABINIT gives the forces and stresses, and our own scripts fit the constants to them. Outside our DFT code they also relax the atoms, and they correct VASP's stress for its cutoff."}, "notes": ["Our DFT code strained the relaxed crystal, in r²SCAN+D4."], "values": {"bulk_modulus_in_GPa": 233, "shear_modulus_in_GPa": 174, "Young's_modulus_in_GPa": 417}, "structure": {"cell": {"a": 4.704}, "sites": [["Zr", "4a", 0, 0, 0], ["C", "4b", 0.5, 0.5, 0.5]], "relaxed_in": "r²SCAN+D4", "starting_structure": "a measured one from the Crystallography Open Database"}, "notes_on_the_results": {"notes": ["Elastic constants in GPa (atoms relaxed under strains of about 2%): C₁₁ = 480, C₁₂ = 109, C₄₄ = 166.", "A polycrystal, by Hill's mean: bulk modulus 233 GPa, shear modulus 174 GPa, Young's modulus 417 GPa, Poisson's ratio 0.20.", "A scan of these strained cells with the program dftd4 found no sharp step in D4."]}, "run_times": {"this_calculation": ["Our DFT code, r²SCAN+D4 relaxation in a fixed cell for the elastic constants, 2 runs (2 atoms, 25×25×25 k-mesh, 1 step): 6 to 10 s each on 16 vCPUs (Intel Xeon).", "Our DFT code, r²SCAN+D4 relaxation in a fixed cell for the elastic constants (2 atoms, 25×25×25 k-mesh, 1 step): 6 s on 4 vCPUs (AMD EPYC).", "dftd4, D4 dispersion coefficients under strain (2 atoms): 1 s on 4 vCPUs (AMD EPYC).", "Together these used 4.7 vCPU-minutes."]}}